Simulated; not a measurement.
{"material": "amorphous Zr₃₃Si₃₁Ti₁₉Hf₁₇ oxide", "nominal_atomic_percent": {"Hf": 5.67, "O": 66.67, "Si": 10.33, "Ti": 6.33, "Zr": 11.0}, "how_its_cells_were_made": "The learned potential PET-MAD-S 1.6 cooled 6 melts of about 100 atoms (starting temperature 3800 to 4300 K) at 84 to 95 K/ps, with its pressure corrected to DFT's, to 45% of their starting temperature, and then to 300 K in a few ps. VASP, in r²SCAN+rVV10 without spin, then relaxed each glass's atoms and volume at 0 K. Springs kept the hot anions from pairing. So fast a quench leaves more disorder than a real glass has, and the composition may really crystallise or unmix.", "cell": "Number 3 of 6. One cell's values scatter about the glass's.", "atoms_in_the_cell": {"Hf": 6, "O": 66, "Si": 10, "Ti": 6, "Zr": 11}, "structure": {"method": "A learned potential's quench, last relaxed in r²SCAN+rVV10 by our DFT code.", "cubic_cell_side_angstrom": 10.529, "positions_angstrom": {"Hf": [[6.41, 0.11, 8.83], [5.26, 4.7, 2.86], [9.14, 2.08, 9.17], [8.88, 10.34, 6.41], [0.31, 2.28, 1.3], [0.95, 2.15, 6.48]], "O": [[5.65, 0.68, 6.85], [0.31, 6.47, 10.22], [7.77, 2.82, 5.16], [4.48, 2.83, 3.11], [0.14, 0.22, 7.46], [2.35, 9.43, 10.5], [1.39, 3.75, 2.31], [0.43, 5.41, 3.66], [5.84, 3.5, 0.52], [8.76, 2.24, 0.68], [9.94, 1.1, 5.23], [8.41, 0.12, 9.5], [9.31, 5.07, 1.56], [9.88, 0.4, 2.2], [3.36, 1.05, 5.13], [6.21, 5.57, 4.41], [6.33, 0.6, 0.28], [9.83, 2.95, 3.11], [3.36, 6.65, 9.27], [0.03, 8.14, 3.0], [8.63, 5.58, 5.19], [5.14, 3.14, 5.88], [10.44, 3.12, 7.97], [4.82, 8.49, 7.51], [9.56, 5.84, 7.95], [4.25, 10.51, 8.99], [7.35, 9.23, 7.35], [8.1, 7.71, 4.28], [2.23, 9.04, 7.61], [1.77, 5.2, 8.03], [4.86, 10.42, 3.16], [3.81, 5.38, 1.63], [7.05, 3.18, 2.56], [8.34, 7.14, 9.88], [7.28, 8.64, 1.69], [6.68, 5.74, 1.52], [7.2, 0.55, 2.58], [6.25, 6.01, 9.4], [8.37, 4.14, 9.66], [1.56, 2.66, 4.46], [1.81, 0.98, 1.34], [2.39, 1.26, 7.78], [10.28, 8.73, 6.11], [7.73, 4.09, 7.17], [3.95, 2.06, 0.05], [4.67, 7.74, 0.8], [7.72, 10.33, 4.78], [10.24, 3.76, 5.52], [4.38, 7.37, 3.26], [3.71, 9.17, 5.25], [10.35, 8.42, 8.58], [5.95, 7.99, 5.27], [2.21, 9.88, 3.31], [6.12, 8.74, 9.67], [7.07, 6.69, 6.86], [5.98, 2.37, 8.71], [4.06, 4.15, 8.93], [9.91, 8.89, 0.53], [2.56, 3.41, 6.5], [2.1, 7.33, 1.68], [0.68, 3.99, 10.53], [3.63, 4.95, 4.3], [4.09, 5.9, 6.86], [0.37, 1.41, 9.91], [8.07, 1.37, 7.47], [1.72, 7.09, 5.27]], "Si": [[4.93, 3.1, 9.76], [3.38, 5.43, 8.22], [8.65, 4.06, 5.79], [3.68, 6.97, 1.85], [7.24, 6.56, 5.11], [6.25, 8.14, 6.89], [9.86, 7.73, 9.92], [0.53, 3.77, 3.85], [0.65, 9.17, 7.45], [3.52, 10.3, 4.09]], "Ti": [[6.58, 7.21, 0.23], [7.83, 5.54, 8.51], [7.84, 4.19, 1.1], [0.28, 4.85, 8.87], [3.43, 3.23, 4.98], [6.41, 2.43, 6.76]], "Zr": [[1.09, 9.44, 1.78], [0.79, 5.53, 1.51], [3.95, 8.46, 9.52], [10.34, 7.18, 4.6], [6.61, 9.16, 3.51], [5.61, 1.73, 1.82], [2.43, 0.85, 9.87], [8.59, 1.52, 3.74], [3.62, 6.91, 5.2], [3.71, 10.46, 6.92], [8.3, 10.31, 0.93]]}}, "density": {"method": "The volume that VASP's r²SCAN+rVV10 gave after the learned potential's quench.", "known_error": "It was 4% from the measured density (root mean square) in 45 oxide glasses and dense films.", "g_per_cm3": 5.26}, "thermal_conductivity": {"method": "Calculated by the harmonic theory of Allen and Feldman, in r²SCAN+rVV10 without spin, by our plane-wave PAW DFT code. That relaxed the cell's atoms again at its volume, to 0.003 eV/Å, and found its force constants by perturbation theory, at 500 eV and Γ. They were interpolated to 4×4×4 wavevectors, with the long-ranged forces of the Born charges. A mode's diffusivity sums its couplings to the others by the heat flux, and we gave that sum's delta function a Gaussian's standard deviation of 1.3 meV, which is four spacings of the lower half of the modes. The modes have Bose–Einstein statistics, and the structure is frozen at every temperature. Anharmonicity, the long free paths of sound waves, any electrons' heat and a film's interfaces are left out.", "known_error": "It usually reads low, and it failed its check on films. For about 55 bulk oxide glasses at room temperature, it gave a median 0.8 of the measured value, and 0.65 to 1.1 for eight in ten. About a quarter of those were measured as diffusivities, which we multiplied by our own heat capacities. For 19 oxide and nitride films the median was 0.8 too, but that range was 0.5 to 1.6, and it predicted the changes between one laboratory's films no better than assuming none. In–Zn and In–Ga–Zn oxides read 0.45 to 0.75, and no oxide of Hf or Zr could be checked. Other temperatures are nearly unchecked, and the cold values can be much lower still, as Si₃N₄'s was at 100 K.", "at_300_k_w_per_m_k": 0.899, "along_x_y_and_z_at_300_k_w_per_m_k": [0.859, 0.876, 0.961], "by_temperature_w_per_m_k": {"100 K": 0.4, "150 K": 0.588, "200 K": 0.726, "250 K": 0.826, "300 K": 0.899, "400 K": 0.991, "500 K": 1.04, "600 K": 1.08}}, "dielectric_response": {"method": "Perturbation theory in r²SCAN+rVV10 by our DFT code, on a shifted 2×2×2 mesh, with the ions' part from the harmonic modes at Γ. One soft mode can dominate that part in a cell.", "known_error": "These weren't themselves checked against measurements. In 356 oxide cells both constants were a median 2% above those of a method in VASP, whose static constant erred by about 25% against measured oxides. That one was 1.6 to 1.8 times too high for five of nine films with much La or Zr, and only 0.4 to 0.6 of the four highest measured constants, those of Nb₂O₅, SrTa₂O₆, LaLuO₃ and a bismuth borate.", "electronic_dielectric_constant": 4.15, "static_dielectric_constant": 17.8, "mean_born_charges_e": {"Hf": 4.93, "O": -2.29, "Si": 3.71, "Ti": 4.88, "Zr": 5.04}}, "run_times": ["r²SCAN+rVV10 relaxation, perturbation theory with a field and Allen–Feldman sums in our DFT code (99 atoms): 523 s on 16 vCPUs (AMD EPYC)."]}